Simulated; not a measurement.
{"subject": "A step of wet etching: the Si–Si bond of Si(OH)₃–SiH₂F, attacked in water by HF₂⁻, with 3 further water molecules", "context": "The cluster is a free molecule that stands for one site of silicon, with no lattice to hold it. The etchant is met in buffered and dilute HF. Clusters and etchants are crossed systematically, so this needn't be a workable etch, and one step's rate isn't a film's etch rate.", "cluster_smiles": "O[Si:1](O)(O)[SiH2:2]F", "etchant_smiles": "[F-:3].F", "numbered_atoms": "1 is the centre, 2 leaves it, and 3 or an atom like it attacks. Protons on N, O, S and halogens are free to move, so the names are of the starting forms.", "total_charge": -1, "method": {"search": "A learned potential (OrbMol-v2), with a correction for the solvent that we fitted to DFT, searched at random for the complexes, intermediates and saddles, with protons passing directly or by way of the other molecules. It kept only paths on which the named etchant breaks the named bond, though a water may bind the centre too, and which leave the cluster's other bonds whole. So an attack by another of the molecules, on another bond or on a capping group may be faster. Most of that search ran on a quicker network that we taught to copy the potential, which then refined the lowest. All structures are closed shells, so no path by way of radicals, or of the solid's own electrons and holes, was searched.", "structures_and_vibrations": "B3LYP-D4 in PySCF, in a C-PCM continuum of water with SMD's radii (but at least 2 Å for metals), then converged the lowest candidates, followed each saddle downhill to both its ends by relaxations in short steps, and gave the vibrations, by differences of its forces. Its basis is def2-SVP on H to F, and def2-TZVP on heavier atoms without the main groups' f functions, with diffuse functions on N, chalcogens and halogens. Every structure, vibration and energy here is from DFT or beyond. ", "energies": "Final energies are single points by PySCF, in the def2-TZVPD basis with density fitting, in SMD's continuum of water at 25 °C, with SMD18's radii for Br and I and at least 2 Å for each metal. Elements past Kr have def2's scalar-relativistic core potentials, and there is no other relativity, no spin–orbit coupling and no counterpoise correction. The second continuum is C-PCM, with 1.2 times the van der Waals radii (1.32 Å for H, and at least 2.4 Å for metals) and no surface tensions. The values in a vacuum are on the same structures. There most ions with two or more negative charges don't bind their last electrons, which only the basis holds in. CCSD(T) is a composite estimate of its basis limit in a vacuum, with ωB97M-V's solvation energy added: Hartree–Fock in quadruple zeta, MP2's correlation extrapolated from triple and quadruple zeta (both by PySCF), and Psi4's DLPNO-CCSD(T) less its local MP2 in triple zeta, with its normal cut-offs, but for a tight one on pairs and looser ones on triples. The bases are jun-cc-pV(n+d)Z for H, B to F and Al to Cl, cc-pwCVnZ for the d block, and aug-cc-pwCVnZ less its highest diffuse shell for the heavier p block, with core potentials from Cu on. The d block's outer cores and the heavier p block's d shells are correlated, and other cores are frozen. On 14 small reactions of ours, the local approximation was 0.014 eV (0.6% of their mean size) from canonical CCSD(T) on average, and at most 0.04 eV (3%), and bound every complex a little too weakly.", "charges_and_bond_orders": "Charges, Wiberg's bond orders (both in intrinsic atomic orbitals) and frontier levels are ωB97M-V's in SMD. Atoms are numbered by their lines in that point's own structure, and angles are in degrees.", "free_energies": "A free energy adds to each method's energy the zero-point and thermal terms of a rigid rotor and harmonic oscillator, with Grimme's free-rotor entropy for soft modes, at 1 mol/L. Each state is the lowest arrangement that was found for it, with no symmetry number or entropy of conformers, so values are for one bond. Changes of conformer and of hydrogen bonds, the moves of protons away from an intermediate's centre or within the reactants' and products' complexes, and a metal's uptake of water are all taken to be fast.", "barriers_and_rates": "The barrier is the largest rise in free energy along the path, from the separate reactants, their complex, or any intermediate that is reached before that rise's top. B3LYP-D4, with estimated thermal terms, judges which minima off the path are so reached. But where such a minimum seemed deep enough to raise the barrier, and its way in lay within about 30 kJ/mol of that top, ωB97M-V at 25 °C settles it for all methods. Every method's barrier is along the path that is lowest by ωB97M-V, which needn't be its own lowest. Rates are Eyring's, with no tunnelling or recrossing. The continuum is that of pure water at 25 °C at every temperature, which is a rough stand-in for a hot or concentrated bath, and its own entropy is counted in the energy. Bringing molecules together costs a gas's entropy here, so a barrier from the separate reactants probably grows too fast with temperature, by roughly 15 kJ/mol in 100 K, and these rates give no reliable activation energy."}, "known_errors": "These calculations missed their check against measurements, in every method. On 31 measured rates of molecules in water, ωB97M-V's barriers are 13 kJ/mol (17%) off on average, which is over a hundredfold in rate. It orders 49 of 53 clearly different pairs of molecules' rates rightly, but its differences are about as far off as the measured ones are large. Against 19 etch rates of Si, Ge and their compounds, each taken as one site's barrier, it's 27 kJ/mol (30%) off, and orders only 16 of 21 clear pairs rightly, so it doesn't predict selectivities. Its 22 activation energies are 30 kJ/mol (51%) too low on average. No molecule tested an oxidation, fluoride's attack on Si, or any bond of Si or Ge but Si–O, and nothing tested HfO₂, ZrO₂, a low-k film or any III–V compound but AlN. For Si–Si and Si–H bonds, ωB97M-V's barriers are 4 kJ/mol (5%) off on average against five etch rates of silicon, in baths with no oxidant. In our own tests, three new searches in place of the one, with an earlier and less thorough way of following them up, moved 102 barriers by 4 kJ/mol (6%) on average, 13 of them by over 10, and by at most 26. Converging and vibrating the structures again in a triple-zeta basis on every atom moved 21 smaller cases' barriers by 1.2 kJ/mol (1.4%) on average, and by at most 4. The forces leave out the grid's response. Adding it, on a finer grid, moved 34 structures' free energies by 0.3 kJ/mol on average (0.4% of a typical barrier), and by at most 3.", "separate_reactants": {"about": "The zero of every level is the cluster alone at 1 mol/L, and the etchant together with its waters at 1 mol/L, each in the continuum. The etchant's waters are arranged as in a further search, for forms with fewer hydrogen bonds, whose softer vibrations lower the free energy. ", "cluster": {"centre": "Si2", "centre's_charge": 1.54, "centre's_neighbours": [{"atoms": "Si2–Si5", "group": "SiH₂(F), which leaves", "length_ang": 2.346, "bond_order": 0.87, "charge": 0.83}, {"atoms": "Si2–O1", "group": "OH", "length_ang": 1.644, "bond_order": 0.74, "charge": -0.91, "hydrogen_bonds_accepted": 0, "angle_from_the_leaving_atom": 114}, {"atoms": "Si2–O3", "group": "OH", "length_ang": 1.644, "bond_order": 0.74, "charge": -0.91, "hydrogen_bonds_accepted": 0, "angle_from_the_leaving_atom": 113}, {"atoms": "Si2–O4", "group": "OH", "length_ang": 1.642, "bond_order": 0.76, "charge": -0.91, "hydrogen_bonds_accepted": 0, "angle_from_the_leaving_atom": 103}], "highest_filled_eV": -10.159, "lowest_empty_eV": 0.676}, "etchant_with_its_waters": {"molecules": "HF₂⁻ + 3 H₂O", "highest_filled_eV": -11.33, "imaginary_modes_counted_as_real_per_cm": ["52i"]}}, "mechanism": "associative: the centre takes a new group, and the bond breaks afterwards", "lowest_path_found": [{"point": "the reactants' complex", "molecules": "Si₂H₅O₃F + HF₂⁻ + 3 H₂O", "free_energy_at_25_C_kJ_per_mol": {"ωB97M-V": 19.9, "PBE0-D3(BJ)": 12.8, "r²SCAN-D4": 7.6, "LC-ωPBE-D3(BJ)": 24.5, "CCSD(T)": 25.0, "ωB97M-V in C-PCM": 11.8}, "energy_without_thermal_terms_by_ωB97M-V_kJ_per_mol": -61.3, "centre": "Si2", "centre's_charge": 1.52, "centre's_neighbours": [{"atoms": "Si2–Si5", "group": "SiH₂(F), which leaves", "length_ang": 2.344, "bond_order": 0.87, "charge": 0.83}, {"atoms": "Si2–O1", "group": "OH", "length_ang": 1.652, "bond_order": 0.73, "charge": -0.92, "hydrogen_bonds_accepted": 1, "angle_from_the_leaving_atom": 112}, {"atoms": "Si2–O3", "group": "OH", "length_ang": 1.64, "bond_order": 0.75, "charge": -0.95, "hydrogen_bonds_accepted": 0, "angle_from_the_leaving_atom": 107}, {"atoms": "Si2–O4", "group": "OH", "length_ang": 1.632, "bond_order": 0.8, "charge": -0.93, "hydrogen_bonds_accepted": 0, "angle_from_the_leaving_atom": 107}]}, {"point": "saddle 1", "what": "Between the two ends of its descents, Si2–F7 forms.", "unstable_mode_per_cm": "90i", "that_mode_mostly_changes": ["Si2–F7"], "free_energy_at_25_C_kJ_per_mol": {"ωB97M-V": 46.5, "PBE0-D3(BJ)": 52.1, "r²SCAN-D4": 41.9, "LC-ωPBE-D3(BJ)": 56.3, "CCSD(T)": 55.5, "ωB97M-V in C-PCM": 44.8}, "energy_without_thermal_terms_by_ωB97M-V_kJ_per_mol": -34.4, "centre": "Si2", "centre's_charge": 1.52, "centre's_neighbours": [{"atoms": "Si2–Si5", "group": "SiH₂(F), which leaves", "length_ang": 2.337, "bond_order": 0.86, "charge": 0.81}, {"atoms": "Si2–O1", "group": "OH", "length_ang": 1.661, "bond_order": 0.73, "charge": -0.93, "hydrogen_bonds_accepted": 0, "angle_from_the_leaving_atom": 117}, {"atoms": "Si2–O3", "group": "OH", "length_ang": 1.681, "bond_order": 0.68, "charge": -0.89, "hydrogen_bonds_accepted": 1, "angle_from_the_leaving_atom": 124}, {"atoms": "Si2–O4", "group": "OH", "length_ang": 1.696, "bond_order": 0.66, "charge": -0.94, "hydrogen_bonds_accepted": 0, "angle_from_the_leaving_atom": 96}, {"atoms": "Si2–F7", "group": "F", "length_ang": 2.099, "bond_order": 0.24, "charge": -0.65, "hydrogen_bonds_accepted": 2, "angle_from_the_leaving_atom": 78}]}, {"point": "intermediate 1", "what": "an adduct", "molecules": "Si₂H₅O₃F₂⁻ + HF + 3 H₂O", "free_energy_at_25_C_kJ_per_mol": {"ωB97M-V": 28.3, "PBE0-D3(BJ)": 29.4, "r²SCAN-D4": 19.4, "LC-ωPBE-D3(BJ)": 35.8, "CCSD(T)": 38.7, "ωB97M-V in C-PCM": 21.8}, "energy_without_thermal_terms_by_ωB97M-V_kJ_per_mol": -55.8, "centre": "Si2", "centre's_charge": 1.55, "centre's_neighbours": [{"atoms": "Si2–Si5", "group": "SiH₂(F), which leaves", "length_ang": 2.338, "bond_order": 0.84, "charge": 0.76}, {"atoms": "Si2–O1", "group": "OH", "length_ang": 1.701, "bond_order": 0.65, "charge": -0.88, "hydrogen_bonds_accepted": 1, "angle_from_the_leaving_atom": 121}, {"atoms": "Si2–O3", "group": "OH", "length_ang": 1.727, "bond_order": 0.6, "charge": -0.92, "hydrogen_bonds_accepted": 1, "angle_from_the_leaving_atom": 95}, {"atoms": "Si2–O4", "group": "OH", "length_ang": 1.685, "bond_order": 0.7, "charge": -0.92, "hydrogen_bonds_accepted": 0, "angle_from_the_leaving_atom": 122}, {"atoms": "Si2–F7", "group": "F", "length_ang": 1.819, "bond_order": 0.4, "charge": -0.68, "hydrogen_bonds_accepted": 0, "angle_from_the_leaving_atom": 80}]}, {"point": "saddle 2", "what": "Between the two ends of its descents, Si2–Si5 breaks.", "unstable_mode_per_cm": "125i", "that_mode_mostly_changes": ["Si2–Si5"], "free_energy_at_25_C_kJ_per_mol": {"ωB97M-V": 64.5, "PBE0-D3(BJ)": 68.4, "r²SCAN-D4": 60.3, "LC-ωPBE-D3(BJ)": 89.8, "CCSD(T)": 78.8, "ωB97M-V in C-PCM": 57.8}, "energy_without_thermal_terms_by_ωB97M-V_kJ_per_mol": -19.8, "centre": "Si2", "centre's_charge": 1.87, "centre's_neighbours": [{"atoms": "Si2–Si5", "group": "SiH₂(F), which leaves", "length_ang": 3.145, "bond_order": 0.28, "charge": 0.3}, {"atoms": "Si2–O1", "group": "OH", "length_ang": 1.661, "bond_order": 0.7, "charge": -0.88, "hydrogen_bonds_accepted": 1, "angle_from_the_leaving_atom": 82}, {"atoms": "Si2–O3", "group": "OH", "length_ang": 1.636, "bond_order": 0.75, "charge": -0.91, "hydrogen_bonds_accepted": 1, "angle_from_the_leaving_atom": 88}, {"atoms": "Si2–O4", "group": "OH", "length_ang": 1.645, "bond_order": 0.75, "charge": -0.9, "hydrogen_bonds_accepted": 0, "angle_from_the_leaving_atom": 81}, {"atoms": "Si2–F7", "group": "F", "length_ang": 1.642, "bond_order": 0.56, "charge": -0.62, "hydrogen_bonds_accepted": 0, "angle_from_the_leaving_atom": 174}]}, {"point": "intermediate 2", "what": "an intermediate with the bond broken and a new group on the centre", "molecules": "SiH₃O₃F + SiH₂F⁻ + HF + 3 H₂O", "free_energy_at_25_C_kJ_per_mol": {"ωB97M-V": 33.5, "PBE0-D3(BJ)": 37.6, "r²SCAN-D4": 25.7, "LC-ωPBE-D3(BJ)": 62.0, "CCSD(T)": 47.3, "ωB97M-V in C-PCM": 32.2}, "energy_without_thermal_terms_by_ωB97M-V_kJ_per_mol": -46.9, "centre": "Si2", "centre's_charge": 1.98, "centre's_neighbours": [{"atoms": "Si2–Si5", "group": "SiH₂(F), which leaves", "length_ang": 4.132, "bond_order": 0, "charge": 0.25}, {"atoms": "Si2–O1", "group": "OH", "length_ang": 1.634, "bond_order": 0.74, "charge": -0.92, "hydrogen_bonds_accepted": 1, "angle_from_the_leaving_atom": 96}, {"atoms": "Si2–O3", "group": "OH", "length_ang": 1.621, "bond_order": 0.79, "charge": -0.95, "hydrogen_bonds_accepted": 0, "angle_from_the_leaving_atom": 83}, {"atoms": "Si2–O4", "group": "OH", "length_ang": 1.616, "bond_order": 0.8, "charge": -0.95, "hydrogen_bonds_accepted": 0, "angle_from_the_leaving_atom": 47}, {"atoms": "Si2–F7", "group": "F", "length_ang": 1.614, "bond_order": 0.61, "charge": -0.59, "hydrogen_bonds_accepted": 0, "angle_from_the_leaving_atom": 149}]}, {"point": "saddle 3", "what": "Between the two ends of its descents, H14 moves from O4 to Si5.", "unstable_mode_per_cm": "1131i", "that_mode_mostly_changes": ["O4–H14", "Si5–H14"], "free_energy_at_25_C_kJ_per_mol": {"ωB97M-V": 38.7, "PBE0-D3(BJ)": 36.7, "r²SCAN-D4": 20.5, "LC-ωPBE-D3(BJ)": 60.6, "CCSD(T)": 53.6, "ωB97M-V in C-PCM": 39.7}, "energy_without_thermal_terms_by_ωB97M-V_kJ_per_mol": -30.7, "centre": "Si2", "centre's_charge": 1.96, "centre's_neighbours": [{"atoms": "Si2–Si5", "group": "SiH₂(F), which leaves", "length_ang": 4.011, "bond_order": 0, "charge": 0.5}, {"atoms": "Si2–O1", "group": "OH", "length_ang": 1.648, "bond_order": 0.71, "charge": -0.91, "hydrogen_bonds_accepted": 1, "angle_from_the_leaving_atom": 95}, {"atoms": "Si2–O3", "group": "OH", "length_ang": 1.632, "bond_order": 0.76, "charge": -0.95, "hydrogen_bonds_accepted": 0, "angle_from_the_leaving_atom": 87}, {"atoms": "Si2–O4", "group": "OH", "length_ang": 1.595, "bond_order": 0.9, "charge": -1.03, "hydrogen_bonds_accepted": 0, "angle_from_the_leaving_atom": 43}, {"atoms": "Si2–F7", "group": "F", "length_ang": 1.623, "bond_order": 0.6, "charge": -0.6, "hydrogen_bonds_accepted": 0, "angle_from_the_leaving_atom": 150}], "other_changing_bonds": [{"atoms": "O4–H14", "length_ang": 1.209, "bond_order": 0.4}, {"atoms": "Si5–H14", "length_ang": 1.848, "bond_order": 0.52}]}, {"point": "the products' complex", "molecules": "SiH₃O₃F + SiH₃F + F⁻ + 3 H₂O", "free_energy_at_25_C_kJ_per_mol": {"ωB97M-V": -112.0, "PBE0-D3(BJ)": -93.7, "r²SCAN-D4": -115.5, "LC-ωPBE-D3(BJ)": -92.8, "CCSD(T)": -103.8, "ωB97M-V in C-PCM": -118.0}, "energy_without_thermal_terms_by_ωB97M-V_kJ_per_mol": -193.3, "centre": "Si2", "centre's_charge": 1.99, "centre's_neighbours": [{"atoms": "Si2–Si5", "group": "SiH₃(F), which leaves", "length_ang": 3.672, "bond_order": 0, "charge": 1.07}, {"atoms": "Si2–O1", "group": "OH", "length_ang": 1.631, "bond_order": 0.76, "charge": -0.91, "hydrogen_bonds_accepted": 0}, {"atoms": "Si2–O3", "group": "OH", "length_ang": 1.625, "bond_order": 0.75, "charge": -0.91, "hydrogen_bonds_accepted": 0}, {"atoms": "Si2–O4", "group": "OH", "length_ang": 1.609, "bond_order": 0.83, "charge": -0.96, "hydrogen_bonds_accepted": 0}, {"atoms": "Si2–F7", "group": "F", "length_ang": 1.615, "bond_order": 0.6, "charge": -0.59, "hydrogen_bonds_accepted": 0}]}], "barrier": {"at_25_C_kJ_per_mol": {"ωB97M-V": 64.5, "PBE0-D3(BJ)": 68.4, "r²SCAN-D4": 60.3, "LC-ωPBE-D3(BJ)": 89.8, "CCSD(T)": 78.8, "ωB97M-V in C-PCM": 57.8}, "range_over_the_methods_kJ_per_mol": 32.0, "that_range_as_percent_of_ωB97M-V's_barrier": 50, "by_ωB97M-V_it_runs": "from the separate reactants to saddle 2", "its_parts_by_ωB97M-V_kJ_per_mol": {"energy_in_a_vacuum": -118.0, "the_continuum": 98.2, "zero_point_energy": 17.0, "thermal_enthalpy": -9.3, "minus_T_times_entropy": 76.6}, "the_same_rise_by_the_structures'_B3LYP-D4_kJ_per_mol": 80.6}, "rates": [{"celsius": 25, "barrier_by_ωB97M-V_kJ_per_mol": 64.5, "log10_of_the_rate_per_second_with_1_mol_per_L_of_etchant": {"ωB97M-V": 1.5, "PBE0-D3(BJ)": 0.8, "r²SCAN-D4": 2.2, "LC-ωPBE-D3(BJ)": -2.9, "CCSD(T)": -1.0, "ωB97M-V in C-PCM": 2.7}, "log10_of_the_dilute_rate_constant_from_the_separate_reactants_by_ωB97M-V_L_per_mol_s": 1.5}, {"celsius": 80, "barrier_by_ωB97M-V_kJ_per_mol": 77.8, "log10_of_the_rate_per_second_with_1_mol_per_L_of_etchant": {"ωB97M-V": 1.4, "PBE0-D3(BJ)": 0.8, "r²SCAN-D4": 2.0, "LC-ωPBE-D3(BJ)": -2.4, "CCSD(T)": -0.8, "ωB97M-V in C-PCM": 2.3}}], "net_reaction": {"about": "That bond's reaction with the neutral reagent, between separate molecules in the continuum with no explicit water, each at 1 mol/L but for water, which is pure. Against eight measured equilibria, ωB97M-V's net reactions are 28 kJ/mol (109%) too favourable for the four in which HF replaces a borate's OH, and 6 (47%) off on average for the rest. Against the NBS tables (Wagman et al., J. Phys. Chem. Ref. Data 11, Suppl. 2, 1982), ωB97M-V in SMD hydrates a lone HF 14 kJ/mol (43%) too weakly, and a water 4 kJ/mol (16%) too strongly, which by itself makes the side with HF too high.", "smiles": "F + O[Si](O)(O)[SiH2]F >> F[SiH3] + O[Si](O)(O)F", "free_energy_at_25_C_kJ_per_mol": {"ωB97M-V": -171.8, "PBE0-D3(BJ)": -150.7, "r²SCAN-D4": -168.4, "LC-ωPBE-D3(BJ)": -156.5, "CCSD(T)": -170.0, "ωB97M-V in C-PCM": -172.9}, "energy_without_thermal_terms_by_ωB97M-V_kJ_per_mol": -164.0}, "other_saddles_or_held_points": {"about": "These are the structures' own B3LYP-D4 energies, with no thermal terms, above the reactants' complex. None is on the paths above.", "list": [{"between": ["the products' complex", "intermediate 1"], "is_a_saddle": true, "energy_kJ_per_mol": 86.7, "changing_bonds_ang": ["Si–Si 3.27", "Si–H 2.65", "F–H 1.04", "O–H 1.36"]}]}, "starts_in_the_search": 8307, "series": ["Si(OH)₃ bound to a substituted Si, in which what changes is the group that leaves", "Si(OH)₃–SiH₂F with each etchant"], "structures_ang": {"the separate cluster": ["O 0.742 -1.459 -1.174", "Si 0.219 -0.601 0.128", "O -0.886 -1.644 0.756", "O 1.424 -0.220 1.176", "Si -0.684 1.492 -0.430", "F -1.944 1.254 -1.452", "H 1.444 -1.086 -1.727", "H -1.352 -1.399 1.570", "H 1.987 -0.911 1.560", "H -1.230 2.214 0.743", "H 0.280 2.358 -1.150"], "the reactants' complex": ["O -0.625 -0.578 0.790", "Si 0.244 -1.151 -0.494", "O 0.293 -0.027 -1.687", "O 1.732 -1.563 0.035", "Si -0.709 -3.093 -1.395", "F -0.729 -4.277 -0.255", "F -0.973 2.241 -1.376", "F 0.238 3.476 0.160", "O 3.115 0.331 1.349", "O 0.780 1.542 2.052", "O -2.734 0.935 0.134", "H -1.475 -0.095 0.587", "H -0.182 0.841 -1.589", "H 2.287 -0.894 0.526", "H 0.044 -3.652 -2.546", "H -2.125 -2.894 -1.796", "H -0.313 2.932 -0.548", "H 2.334 0.849 1.678", "H 3.557 0.001 2.147", "H 0.614 2.277 1.425", "H 0.227 0.807 1.710", "H -2.205 1.494 -0.487", "H -3.398 0.497 -0.419"], "saddle 1": ["O -2.297 -1.106 -0.976", "Si -0.979 -0.998 0.027", "O 0.436 -1.630 -0.625", "O -1.329 -2.284 1.076", "Si -1.021 0.671 1.663", "F 0.334 1.601 1.678", "F -0.421 0.707 -1.062", "F 2.679 -0.503 3.060", "O 2.750 -0.726 0.639", "O 2.125 1.466 -0.864", "O -2.230 1.008 -2.921", "H -2.383 -0.439 -1.687", "H 0.751 -1.124 -1.390", "H -1.444 -3.155 0.666", "H -1.130 0.183 3.065", "H -2.142 1.620 1.425", "H 2.690 -0.580 2.054", "H 1.977 -1.247 0.322", "H 2.633 0.139 0.164", "H 2.160 2.312 -0.393", "H 1.160 1.254 -0.935", "H -2.843 1.725 -2.697", "H -1.476 1.106 -2.289"], "intermediate 1": ["O 0.526 -1.039 1.008", "Si -0.036 -1.375 -0.562", "O -0.771 0.176 -0.756", "O -1.500 -2.205 -0.636", "Si 1.387 -1.174 -2.406", "F 1.244 0.233 -3.267", "F 0.840 -2.967 -0.478", "F -1.019 2.076 2.953", "O 0.708 2.406 -0.634", "O 0.991 1.435 1.867", "O -2.703 0.900 1.147", "H 1.047 -1.758 1.396", "H -1.472 0.397 -0.101", "H -1.395 -3.164 -0.552", "H 1.170 -2.241 -3.424", "H 2.828 -1.222 -2.033", "H 0.170 1.579 -0.789", "H 1.477 2.324 -1.217", "H -0.101 1.798 2.474", "H 0.854 0.481 1.599", "H 1.007 1.914 0.995", "H -2.167 1.318 1.856", "H -3.084 0.109 1.558"], "saddle 2": ["O 1.280 -1.323 0.404", "Si 1.169 -0.595 -1.084", "O 0.347 0.819 -1.140", "O 1.344 -1.464 -2.470", "Si -1.598 -2.090 -1.104", "F -2.969 -1.064 -0.923", "F 2.691 0.021 -1.088", "F -1.219 0.918 2.700", "O 1.534 2.704 0.568", "O 1.146 0.708 2.361", "O -1.976 1.279 0.069", "H 0.502 -1.867 0.609", "H -0.554 0.921 -0.720", "H 0.548 -1.937 -2.756", "H -2.025 -3.197 -0.152", "H -2.006 -2.782 -2.396", "H 1.185 2.148 -0.164", "H 2.452 2.898 0.323", "H -0.191 0.818 2.571", "H 1.272 -0.069 1.770", "H 1.385 1.490 1.793", "H -1.790 1.150 1.023", "H -2.530 0.517 -0.191"], "intermediate 2": ["O 1.787 -0.410 0.609", "Si 1.972 0.362 -0.819", "O 1.050 1.692 -0.916", "O 1.826 -0.689 -2.038", "Si -1.282 -1.401 -2.657", "F -2.039 -1.010 -1.116", "F 3.489 0.905 -0.915", "F -1.281 0.316 2.548", "O -0.665 -1.538 1.185", "O 1.382 1.035 2.805", "O -1.465 1.540 -0.036", "H 0.255 -1.294 0.918", "H 0.109 1.655 -0.577", "H 0.880 -0.964 -2.313", "H -1.986 -2.735 -2.871", "H -2.223 -0.580 -3.530", "H -1.035 -0.535 1.963", "H -1.195 -1.459 0.361", "H 0.408 0.932 2.835", "H 1.719 0.156 1.433", "H 1.532 1.984 2.674", "H -1.444 1.319 0.915", "H -1.792 0.721 -0.456"], "saddle 3": ["O 1.837 -0.391 0.669", "Si 2.008 0.295 -0.819", "O 1.234 1.730 -0.867", "O 1.652 -0.756 -1.966", "Si -1.323 -1.313 -2.369", "F -1.816 -2.211 -0.994", "F 3.568 0.721 -0.969", "F -1.389 0.269 2.189", "O -0.443 -1.698 1.290", "O 1.172 1.198 2.730", "O -1.358 1.751 -0.138", "H 0.442 -1.366 0.981", "H 0.272 1.745 -0.613", "H 0.486 -0.977 -2.190", "H -1.994 -2.116 -3.456", "H -2.291 -0.151 -2.263", "H -0.987 -0.667 1.780", "H -0.939 -1.957 0.481", "H 0.211 1.023 2.644", "H 1.712 0.232 1.438", "H 1.274 2.143 2.536", "H -1.443 1.239 0.695", "H -1.882 1.257 -0.789"], "the products' complex": ["O 1.052 -2.299 -2.691", "Si 0.482 -1.707 -1.283", "O 0.222 -0.104 -1.352", "O -0.789 -2.541 -0.758", "Si 2.033 1.580 -0.762", "F 3.199 2.703 -0.406", "F 1.743 -1.937 -0.301", "F -2.229 -1.464 0.959", "O -0.380 -0.511 2.555", "O -1.972 0.827 -0.302", "O -0.784 2.119 1.864", "H 0.481 -2.272 -3.474", "H -0.588 1.207 2.199", "H -1.401 -2.135 -0.043", "H 2.697 0.729 -1.765", "H 0.928 2.411 -1.271", "H -1.070 -0.923 1.966", "H -1.630 1.422 0.405", "H 0.469 -0.817 2.201", "H -0.641 0.280 -0.978", "H -2.215 -0.002 0.188", "H -1.398 2.497 2.511", "H 1.790 0.938 0.540"]}, "run_times": ["search by a learned potential (OrbMol-v2) plus a model of solvation, 3 runs (11 to 23 atoms): 45 to 1,869 s each on 16 vCPUs (AMD EPYC).", "convergence of saddles, with the descents to their ends, by B3LYP-D4 in C-PCM water, in PySCF, 4 runs (23 atoms): 487 to 938 s each on 8 vCPUs (AMD EPYC, Intel Xeon).", "relaxation of the lowest candidates by B3LYP-D4 in C-PCM water, in PySCF, 5 runs (23 atoms): 338 to 514 s each on 8 vCPUs (AMD EPYC, Intel Xeon).", "vibrations by B3LYP-D4 in C-PCM water, in PySCF, 8 runs (23 atoms): 427 to 1,041 s each on 16 vCPUs (AMD EPYC, Intel Xeon).", "def2-TZVPD single points in PySCF, in four functionals in SMD water, and in ωB97M-V also in C-PCM and a vacuum, 14 runs (2 to 23 atoms): 11 to 948 s each on 4 vCPUs (AMD EPYC, Intel Xeon).", "relaxation of the lowest candidates by B3LYP-D4 in C-PCM water, in PySCF, 5 runs (2 to 12 atoms): 12 to 146 s each on 4 vCPUs (AMD EPYC).", "vibrations by B3LYP-D4 in C-PCM water, in PySCF, 5 runs (2 to 12 atoms): 7 to 189 s each on 4 vCPUs (AMD EPYC).", "search by a learned potential (OrbMol-v2) plus a model of solvation, 3 runs (2 to 8 atoms): 11 to 142 s each on 4 vCPUs (AMD EPYC)."]}